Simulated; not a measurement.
{"formula": "SrNi2In9", "space_group": "P6/mmm", "property": "optical response and colour of a metal", "method": {"name": "r²SCAN", "program": "dft", "known_error": "In our tests on 21 metals, its reflectance near 633 nm missed the measured one by 4 percentage points in the median, but by 19 to 28 in copper, TiN and AuAl₂, and in an earlier test by 38 in VN."}, "notes": ["The spectrum is that of independent particles, without local fields or spin–orbit coupling. The free electrons' damping isn't calculated, but taken as 0.1 eV. The transitions between bands are smeared by 0.1 eV, and their lifetimes, which would smooth peaks and dips, are left out.", "A reflectance is a flat surface's at normal incidence, and the colour is that of its mirror reflection in daylight. They and ε are means over polarisations. The film is free-standing and has that mean ε, and the sunlight is AM1.5G. The sphere is far smaller than the wavelength, and a value for a range is a mean over photon energy.", "The lowest plasmon is taken as the first energy at which ε₁ rises through zero with an ε₂ under 2, or under 5 if that zero is sharp. The strongest peak of energy loss can lie far higher. Over 8 eV ε₁ often grazes zero, so the plasmon can be many eV wide, and another zero could have counted. Its energy hasn't been tested against measurement."], "structure": {"cell": {"a": 8.739, "c": 4.293}, "sites": [["Sr", "1a", 0, 0, 0], ["Ni", "2c", "1/3", "2/3", 0], ["In", "3f", 0.5, 0, 0], ["In", "6m", 0.2074, 0.4148, 0.5]], "relaxed_in": "r²SCAN", "starting_structure": "a calculated one from the Alexandria database"}, "values": {"unscreened_plasma_energy_of_free_electrons_eV": 4.31, "least_unscreened_plasma_energy_over_polarisations_eV": 4.25, "polarisation_of_plasmon_and_onset": "none, as they are those of the mean ε", "lowest_plasmon_eV": 11.61, "interband_onset_eV": null, "reflectance_percent": {"450 nm": 67, "550 nm": 68, "633 nm": 71, "650 nm": 71}, "permittivity_at_633_nm": {"ε1": -16, "ε2": 25}, "interband_ε2": {"0.5 eV": 95, "0.75 eV": 64, "1 eV": 63, "1.25 eV": 57, "1.5 eV": 46, "2 eV": 23, "3 eV": 14, "5 eV": 4.0}, "plasmonic_quality_−ε1/ε2_at_633_nm": 0.66, "colour_CIELAB": {"L*": 86, "a*": 1, "b*": 1, "C*": 2}, "sunlight_absorbed_by_an_opaque_piece_percent": 30, "daylight_through_a_10_nm_film_percent": 18, "width_of_hyperbolic_range_eV": 0.0, "absorption_of_a_small_sphere_in_water_um2_per_um3": {"400 to 700 nm": 12, "700 to 1350 nm": 3.0}, "mean_interband_ε2_from_800_to_2500_nm": 62}, "ground_state": {"method": "r²SCAN", "program": "dft", "energy_above_hull_meV_per_atom": 46, "magnetic_order": "none"}, "notes_on_the_results": {"notes": ["The free electrons' plasma energy is 4.31 eV (4.2 across c and 4.4 along c). With the transitions between bands, the lowest plasmon lies at 11.61 eV, where the mean ε₁ rises through zero and ε₂, with the free electrons' part, is 0.22.", "The mean ε₂ of the transitions between bands is already over 1 at 0.3 eV, the lowest energy that is looked at, so no onset is given. A clear window, in which it stays under 1 just above the plasmon, is looked for only where the plasmon lies under 5 eV.", "At 633 nm, by axis, ε is −23 + 25i across c and −3.7 + 24i along c. Depending on the polarisation, it reflects 76% across c and 60% along c, a contrast of 17 points by the unrounded values.", "The absorption of a small sphere of it in water has no strong, clear peak between 0.5 and 5 eV, but rises to 90 μm² per μm³ by 5 eV. The sphere's plasmon needs ε₁ near −3.5 and a small ε₂.", "From 0.80 eV to 1.05 eV, ε₁ is negative for one polarisation and positive for another. But to count as hyperbolic it has to be larger in size than ε₂ in both, and no such range is 0.05 eV wide. Within that stretch it comes nearest at 0.92 eV, where ε is 5.6 + 69i across c and −19 + 62i along c."]}, "run_times": {"this_property": ["r²SCAN single point with independent-particle optics (12 atoms, 250 k-points, 179 bands, k·p interpolation between the k-points): 2.0 min on 4 vCPUs (AMD EPYC)."]}}